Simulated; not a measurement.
{"formula": "Y4Ir3", "space_group": "R-3m", "property": "optical response and colour of a metal", "method": {"name": "r²SCAN", "program": "dft", "known_error": "In our tests on 21 metals, its reflectance near 633 nm missed the measured one by 4 percentage points in the median, but by 19 to 28 in copper, TiN and AuAl₂, and in an earlier test by 38 in VN."}, "notes": ["The spectrum is that of independent particles, without local fields or spin–orbit coupling. The free electrons' damping isn't calculated, but taken as 0.1 eV. The transitions between bands are smeared by 0.1 eV, and their lifetimes, which would smooth peaks and dips, are left out.", "A reflectance is a flat surface's at normal incidence, and the colour is that of its mirror reflection in daylight. They and ε are means over polarisations. The film is free-standing and has that mean ε, and the sunlight is AM1.5G. The sphere is far smaller than the wavelength, and a value for a range is a mean over photon energy. The dip is the lowest clear local minimum from 390 to 750 nm, and its place is only rough.", "The lowest plasmon is taken as the first energy at which ε₁ rises through zero with an ε₂ under 2, or under 5 if that zero is sharp. The strongest peak of energy loss can lie far higher. Over 8 eV ε₁ often grazes zero, so the plasmon can be many eV wide, and another zero could have counted. Its energy hasn't been tested against measurement."], "values": {"unscreened_plasma_energy_of_free_electrons_eV": 3.7, "least_unscreened_plasma_energy_over_polarisations_eV": 3.55, "polarisation_of_plasmon_and_onset": "none, as they are those of the mean ε", "lowest_plasmon_eV": 11.11, "interband_onset_eV": null, "reflectance_percent": {"450 nm": 40, "550 nm": 55, "633 nm": 58, "650 nm": 59}, "permittivity_at_633_nm": {"ε1": -4.9, "ε2": 19}, "dip_in_reflectance": {"wavelength_nm": 400, "reflectance_percent": 36}, "interband_ε2": {"0.5 eV": 37, "0.75 eV": 25, "1 eV": 27, "1.25 eV": 32, "1.5 eV": 28, "2 eV": 18, "3 eV": 8.9, "5 eV": 9.8}, "plasmonic_quality_−ε1/ε2_at_633_nm": 0.25, "colour_CIELAB": {"L*": 78, "a*": 0, "b*": 13, "C*": 13}, "sunlight_absorbed_by_an_opaque_piece_percent": 45, "daylight_through_a_10_nm_film_percent": 30, "width_of_hyperbolic_range_eV": 0.0, "absorption_of_a_small_sphere_in_water_um2_per_um3": {"400 to 700 nm": 20, "700 to 1350 nm": 4.8}, "mean_interband_ε2_from_800_to_2500_nm": 28}, "structure": {"cell": {"a": 4.8, "c": 23.613}, "sites": [["Y", "6c", 0, 0, 0.1255], ["Y", "6c", 0, 0, 0.376], ["Ir", "3a", 0, 0, 0], ["Ir", "6c", 0, 0, 0.25]], "relaxed_in": "r²SCAN", "starting_structure": "a calculated one from the Alexandria database"}, "ground_state": {"method": "r²SCAN", "program": "dft", "energy_above_hull_meV_per_atom": 0, "magnetic_order": "none"}, "notes_on_the_results": {"notes": ["The free electrons' plasma energy is 3.70 eV (3.8 across c and 3.6 along c). The mean ε₁ first rises through zero at 0.80 eV, but with an ε₂ of 28 that is too damped to count as a plasmon. The lowest zero that is sharp, or has little loss, is the plasmon at 11.11 eV.", "Up to 8 eV, the mean ε₂ of the transitions between bands has local peaks of 32 at 1.3 eV and 13 at 4.3 eV. It is already over 1 at 0.3 eV, the lowest energy that is looked at, so no onset is given. A clear window, in which it stays under 1 just above the plasmon, is looked for only where the plasmon lies under 5 eV.", "At 633 nm, depending on the polarisation, it reflects 59% across c and 57% along c, a contrast of 3 points by the unrounded values.", "The absorption of a small sphere of it in water has no strong, clear peak between 0.5 and 5 eV, but rises to 48 μm² per μm³ by 5 eV. The sphere's plasmon needs ε₁ near −3.5 and a small ε₂.", "From 4.98 eV to 5.18 eV, ε₁ is negative for one polarisation and positive for another, and that is the widest of several such stretches. But to count as hyperbolic it has to be larger in size than ε₂ in both, and no such range is 0.05 eV wide. Within that stretch it comes nearest at 5.13 eV, where ε is −0.37 + 10i across c and 0.48 + 11i along c."]}, "run_times": {"this_property": ["r²SCAN single point with independent-particle optics (7 atoms, 500 k-points, 129 bands, k·p interpolation between the k-points): 81 s on 4 vCPUs (AMD EPYC)."]}}